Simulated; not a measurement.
{"formula": "SrIrGa", "space_group": "C2/m", "property": "plasma frequency and Fermi velocity", "method": {"name": "r²SCAN", "program": "The DFT code and BoltzTraP2 26.3.1", "known_error": "In our tests on 28 metals, its plasma frequencies missed the measured ones by 13% in the median and were mostly too high, most of all in the magnets Fe and FeSn, at 1.7 and 2.6 times the measured."}, "notes": ["BoltzTraP2 interpolated the bands from 1150 irreducible k-points. The sums over the Fermi surface are at 300 K, without spin–orbit coupling. The plasma frequency is Drude's, unscreened. All electrons are taken to have one mean free path λ, which isn't calculated. Correlations that make electrons heavier are left out."], "structure": {"cell": {"a": 11.33, "b": 4.208, "c": 7.477, "beta": 129.79}, "sites": [["Sr", "4i", 0.0683, 0, 0.334], ["Ir", "4i", 0.3623, 0, 0.9156], ["Ga", "4i", 0.2872, 0, 0.1777]], "relaxed_in": "r²SCAN", "starting_structure": "a calculated one from the Alexandria database"}, "values": {"plasma_frequency_eV": 3.71, "rms_fermi_velocity_1e5_m_per_s": 4.13, "resistivity_times_mean_free_path_1e-16_ohm_m2": 16.6, "lowest_plasma_frequency_eV": 2.27, "highest_plasma_frequency_eV": 4.28, "resistivity_times_mean_free_path_along_best_axis_1e-16_ohm_m2": 12.8, "resistivity_times_mean_free_path_along_worst_axis_1e-16_ohm_m2": 34.2}, "ground_state": {"method": "r²SCAN", "program": "dft", "energy_above_hull_meV_per_atom": 46, "magnetic_order": "none"}, "notes_on_the_results": {"notes": ["The plasma frequency is 4.28 eV at 7° from a, 4.22 along b and 2.27 at 7° from the normal to the ab plane, with a root mean square of 3.71. On their own k-mesh, these sums have 0.70 states per eV and atom at the Fermi level.", "The resistivity times λ is 12.8 × 10⁻¹⁶ Ω m² at 8° from a, 13.6 along b and 34.2 at 8° from the normal to the ab plane, with a harmonic mean of 16.6.", "The remaining notes are on the crystal's structure and ground state.", "The crystal lies 46 meV per atom above another structure of this formula, one from OQMD in space group P4/nmm."]}, "run_times": {"this_property": ["r²SCAN single point with band energies (6 atoms, 360 k-points, bands at 152 k-points): 16 s on 4 vCPUs (AMD EPYC).", "r²SCAN single point with band energies, 4 runs (6 atoms, 360 k-points): from 9 s (bands at 409 k-points) to 14 s (bands at 1,150 k-points) on 16 vCPUs (AMD EPYC), summing to 47 s.", "BoltzTraP2, band interpolation and Boltzmann transport, 3 runs (6 atoms, 5 bands): from 5 s (152 irreducible k-points) to 9 s (1,150 irreducible k-points) on 4 vCPUs (AMD EPYC), summing to 19 s.", "Together these used 15 vCPU-minutes."]}}